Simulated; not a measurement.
{"defect": "a dangling bond on Al, backed by three N", "passivant": "Zn in place of the Al", "place": "0.7 Å into the Al₀.₂₅Ga₀.₇₅N from interface 1, the metal face, (0001), of Al₀.₂₅Ga₀.₇₅N under Si₃N₄", "stack": "Si₃N₄ on the polar faces of Al₀.₂₅Ga₀.₇₅N", "series": ["one dangling bond's passivants (at H159, a dangling bond on Al, backed by three N) in a stack of Si₃N₄ on the polar faces of Al₀.₂₅Ga₀.₇₅N, by the passivant"], "model": "The clean cell has 292 atoms and is 11.5 × 11.5 Å in the plane. It repeats 12 Å of Al₀.₂₅Ga₀.₇₅N and 11 Å of amorphous Si₃N₄, with no vacuum. In the plane the Al₀.₂₅Ga₀.₇₅N has r²SCAN's lattice constant of GaN (a = 3.184 Å). About a quarter of each plane's cations are Al, at random, but its band edges are an ordered alloy's. The film is one small network of about 3.0 g/cm³, which stands in for the glass. 10% of its atoms are H, which its band edges and permittivity leave out. Interface 1 has ten Ga–N and three Al–N bonds to the film. Interface 2 has seven N–Si bonds to the film, with three threefold N atoms left unbonded to it. Both faces' bonding was chosen by counting electrons, to fill every bond and to offset the crystal's polarisation. In r²SCAN the highest filled level, which lies mostly on N in the film, is 0.5 eV over the channel's valence edge. The cell has one twofold N atom, five fourfold N atoms and one fivefold Si atom. The cell has the bonds of a model of Si₃N₄ on the polar faces of GaN. That is one of 48 networks that were annealed by switching bonds under a model of springs, with 21 H atoms on chosen sorts of site. The learned potential PET-MAD relaxed the lowest, and r²SCAN chose among eight for a low energy, a clean gap, a small field in the channel and a usual density. The cell was aged until 47 anneals and pushes with PET-MAD proposed nothing that r²SCAN put 0.01 eV lower. r²SCAN then relaxed its atoms and its period. A real interface has many local structures, and this is only one.", "method": "Plane-wave PAW DFT in our DFT code, with waves that fade out about a cutoff of 510 eV and end at 561, the one k-point (¼, ¼, ¼) and 0.01 eV of Gaussian smearing. The meta-GGA r²SCAN and the screened hybrid HSE06 each relaxed all the atoms, at a fixed lattice. The learned potential PET-MAD, which knows no charge, relaxed 12 starts of the bare defect and 17 with the passivant, and proposed their forms. Rough neutral single points, and then the relaxed states' orbitals, suggested which charges could be stable with the Fermi level between about 0.0 and 5.2 eV on HSE06's scale below. No charge past ±4 was tried, nor past ±2 in a cell that differs from the clean one only by an O atom or an added H. r²SCAN relaxed the likeliest forms, and any that were built by rule, with the charge +1, 0 or −1 when bare and +2, +1, 0, −1 or −2 with the passivant. HSE06 relaxed the lowest of them, and further starts. Each charge's lowest state was then solved again with a free spin and a search for lower electronic states. A charge counts only if it stays at the defect, and its periodic images are removed by this study's own solution of Komsa and Pasquarello's model for layered dielectrics. The single points are only of the charges that HSE06 holds. So small a cell can't show a shallow level. A layer's band edges are calculated apart, in the same functional on a k-mesh, and lined up by the potential at its inner atoms. They are the bulk material's, and lack a thin layer's confinement, though a monolayer's are those of the lone sheet. A crystal's have r²SCAN's shift from spin–orbit coupling, which nothing else has, and a glass's lie in the tails of its bands. No energy has vibrations or temperature.", "known_errors": "Against 10 measured activation energies of H₂'s reaction with dangling bonds and of the H's loss, with zero-point terms, HSE06 was 0.35 eV off on average (16% of their size). That missed our marks, but beat predicting no change between like cases. The others' mean misses were: HISS 0.36 eV (17%), r²SCAN 0.39 eV (18%). At the Si and Ge of a channel, its barriers counted from H₂ in the gas were on average 0.33 eV too low (21%), and its energies to free an H atom 0.48 eV too high (18%). Some of the measured barriers count from H₂ dissolved in the oxide, which could move that first error by 0.1 eV (6%) either way. Those are all in Si, SiGe, SiC or SiO₂, and no other material's, passivant's or step's energy was checked. r²SCAN's anharmonic X–H stretches were on average 2.6% from 12 measured ones, some of them on free surfaces. That failed our check, as it did no better between like cases than predicting no change. Against 10 measured levels of dangling bonds at Si and SiC under SiO₂, HSE06 was 0.58 eV off on average (28% of the gap). That failed our check, as it did no better between like cases than predicting no change. On Si its +1/0 levels were on average 0.31 eV too low (28%), and its 0/−1 levels 0.13 eV too high (12%). On SiC those of a C adatom over a second-layer C, which may not be the measured centre, were 2.01 eV too high (62%). On the hollow site, which was tried afterwards, its +1/0 level was 0.43 eV too low (13%), and its 0/−1 level 0.92 eV too high (28%). Against 46 measured levels of main-group defects in bulk crystals, placed in the middle of such stacks' channels, HSE06 gave a value for 43, and was 0.13 eV off on average (7% of the gap). That missed our marks, but beat predicting no change between like cases. Against 24 measured levels of transition metals placed likewise, HSE06 was 0.18 eV off on average (13% of the gap). That passed our check. Against 9 measured levels in insulators, which are less surely assigned, HSE06 gave a value for 7, and was 0.54 eV off on average (8% of the insulator's calculated gap), mostly too low. That missed our marks, but beat predicting no change between like cases. Against 36 measured valence offsets at insulators, HSE06 was 0.73 eV off on average (36% of their size), mostly too low. That missed our marks, but beat predicting no change between like cases. HSE06's isotropic hyperfine couplings were a median of 22% from 9 measured ones. That missed our marks, but beat predicting no change between like cases. This stack's HSE06 barrier for holes from Al₀.₂₅Ga₀.₇₅N into amorphous Si₃N₄, at its (0001) face, is 0.83 eV (19% of the latter layer's calculated gap) under one laboratory's measurement. This stack's HSE06 barrier for electrons from Al₀.₂₅Ga₀.₇₅N into amorphous Si₃N₄, at its (0001) face, is 0.70 eV (94%) over one laboratory's measurement. At the nitride's K centre (a dangling bond on Si with three N behind it), HSE06 had the neutral's spin on that Si, as measured, at 6 of 6 sites, and the measured negative U at 2 of 6 sites (with no value at 1). The mean of its two levels was 1.22 eV too low (27% of the gap). This is no independent check. A 4×4 k-mesh moved r²SCAN's formation energies of seven defects by up to 0.03 eV (about 1%) in a stack on Si that is 12 Å wide, and a Si vacancy's by 0.18 eV (about 5%) in one of 11 Å. The search for forms had one round unless the method says two, and it can miss a lower one, above all in a glass. After one round, a harder search put some charge over 0.1 eV lower in r²SCAN in 18 of 70 random defects, by 0.55 eV on average (19% of those formation energies) and up to 1.3. After two, a third round did so in 8 of 50 others, by 0.47 eV on average (23% of those formation energies) and up to 1.0. A state with fewer than two unpaired electrons had our DFT code's light search for lower electronic states, and its standard one lowered none of 180 such states. In 139 defects, VASP's r²SCAN levels on the same structures differed by 0.02 eV on average (0.8% of the first layer's HSE06 gap). In 73 cases drawn at random, a wider search from another seed found a passivated form over 0.1 eV lower in r²SCAN for 21, by up to 3.44 eV (74% of its binding energy). In 69 cases, VASP's r²SCAN binding energy on the same structures differed by 0.03 eV on average (0.5%).", "notes": ["In HSE06 the valence band of amorphous Si₃N₄ reaches into the gap of Al₀.₂₅Ga₀.₇₅N, to 0.74 eV, so a level or a Fermi level under that lies in that band.", "At a level outside the gap of Al₀.₂₅Ga₀.₇₅N, one of the two charges would in time give its carrier to those bands. It stays at the defect here, since this thin cell's gap is wider or its own atoms hold it."], "conventions": "Edges, levels and orbitals count from each functional's own valence edge of Al₀.₂₅Ga₀.₇₅N, where that layer comes nearest to the bare defect. A built-in field makes that edge vary with depth, which moves any energy that changes the charge. A binding energy is what it takes to remove the passivant, and a reaction energy is negative where passivation gives energy off. A solid element has its r²SCAN structure, a dense k-mesh, and no spin unless it's Cr, Mn, Fe, Co or Ni. A hybrid's energy for a metal is a doubtful zero, as the program often warned there of an unstable state, and its search lowered Co and Ni by 0.1 to 0.3 eV an atom. An energy at an edge or at mid-gap has the Fermi level there in Al₀.₂₅Ga₀.₇₅N, and each defect in its lowest held charge. Atoms keep their numbers in the clean stack, added ones follow those, and z runs across the layers. Each near atom is at its periodic image nearest the defect, so a bond may cross the cell's edge. An IAO charge is an atom's charge in our DFT code's intrinsic atomic orbitals.", "band_edges_eV": {"HSE06": {"Al₀.₂₅Ga₀.₇₅N": {"valence": 0.0, "conduction": 3.72}, "amorphous Si₃N₄": {"valence": 0.74, "conduction": 5.18}}, "HISS": {"Al₀.₂₅Ga₀.₇₅N": {"valence": 0.0, "conduction": 4.6}, "amorphous Si₃N₄": {"valence": 0.67, "conduction": 5.94}}, "TASK": {"Al₀.₂₅Ga₀.₇₅N": {"valence": 0.0, "conduction": 3.68}, "amorphous Si₃N₄": {"valence": 0.83, "conduction": 5.34}}, "r²SCAN": {"Al₀.₂₅Ga₀.₇₅N": {"valence": 0.0, "conduction": 2.9}, "amorphous Si₃N₄": {"valence": 0.8, "conduction": 4.35}}, "G₀W₀ from HSE06, in the bulk crystal, on HSE06's scale, with no like correction to the defect's levels": {"known_error": "G₀W₀'s edges aren't shown to be better than the hybrids'. It has no vertex terms or vibrations, its gap of Si is 1.41 eV, or 26% over the 1.12 measured at room temperature, and a start from r²SCAN made seven crystals' gaps 6 to 15% narrower.", "Al₀.₂₅Ga₀.₇₅N": {"valence": -0.83, "conduction": 3.66}}}, "reaction_energy_at_mid-gap_eV": {"exchanging atoms with hcp Zn and fcc Al": {"HSE06": 1.96, "HISS": 2.06, "r²SCAN": 1.84}}, "effect on the gap of Al₀.₂₅Ga₀.₇₅N": {"bare, it has a deep level in the gap; with the passivant, it is neutral across the gap": ["HSE06", "HISS", "TASK", "r²SCAN"]}, "lowest_held_charges_as_the_Fermi_level_rises_through_that_gap": {"bare": {"HSE06": ["+1", "0"], "HISS": ["+1", "0"], "TASK": ["+1", "0"], "r²SCAN": ["+1", "0"]}, "passivated": {"HSE06": ["0"], "HISS": ["0"], "TASK": ["0"], "r²SCAN": ["0"]}}, "charge_transition_levels_eV": {"bare": {"+1/0": {"HSE06": 3.2, "HISS": 3.7, "TASK": 2.88, "r²SCAN": 2.52}, "0/−1": {"HSE06": 4.01, "HISS": 4.69, "TASK": 3.98, "r²SCAN": 3.41}}, "passivated": {"0/−1": {"HSE06": 4.19, "HISS": 4.76, "TASK": 3.82, "r²SCAN": 3.49}, "−1/−2": {"HSE06": 4.62, "HISS": 5.36, "TASK": 4.55}}}, "agreement_of_the_functionals": {"all_give_the_reaction_with_the_elements_one_sign": true}, "bare_at_mid-gap_in_HSE06": [{"charge": "+1", "net_spin_moment_mu_B": 0, "atoms": [{"atom": "Al136", "bonds_angstrom": {"N129": 1.841, "N121": 1.843, "N122": 1.844}, "bond_angles_degrees": [118.4, 120.6, 121.0], "iao_charge": 1.14, "iao_charge_in_the_clean_stack": 0.92}], "largest_move_of_a_host_atom_angstrom": {"within 5 Å": 0.51, "beyond": 0.07}, "included_correction_for_periodic_images_eV": 0.11}], "passivated_in_HSE06": [{"charge": "0", "net_spin_moment_mu_B": 0, "atoms": [{"atom": "Zn293", "bonds_angstrom": {"N122": 1.964, "N129": 1.964, "N121": 1.965}, "bond_angles_degrees": [115.5, 118.0, 119.0], "iao_charge": 1.44}], "new_bonds_angstrom": {"N121–Zn293": 1.97, "N122–Zn293": 1.96, "N129–Zn293": 1.96}, "largest_move_of_a_host_atom_angstrom": {"within 5 Å": 0.17, "beyond": 0.09}, "included_correction_for_periodic_images_eV": 0.0, "near_atoms_angstrom": {"Zn293": [0.0, 0.0, 0.0], "N122": [0.47, 1.88, -0.31], "N129": [-1.88, -0.47, -0.34], "N121": [1.39, -1.36, -0.29], "N91": [0.04, -0.04, -2.86], "Al106": [1.36, -1.3, -2.23], "Ga114": [-1.78, -0.51, -2.29], "Ga107": [0.47, 1.8, -2.29], "H186": [0.1, 0.84, 2.96], "Ga150": [-2.3, -2.2, 0.33], "Al145": [-3.09, 0.84, 0.16], "Ga137": [3.14, -0.78, 0.28], "Ga138": [2.23, 2.34, 0.35], "Ga148": [-0.9, 3.15, 0.1], "Ga142": [1.02, -3.12, 0.45], "N135": [-0.86, -3.46, -0.21], "N124": [3.52, 1.03, -0.42]}}, {"charge": "−1", "net_spin_moment_mu_B": 1, "atoms": [{"atom": "Zn293", "bonds_angstrom": {"N129": 2.063, "N121": 2.072, "N122": 2.081}, "bond_angles_degrees": [105.2, 107.8, 111.4], "iao_charge": 1.19}], "new_bonds_angstrom": {"N121–Zn293": 2.07, "N122–Zn293": 2.08, "N129–Zn293": 2.06}, "largest_move_of_a_host_atom_angstrom": {"within 5 Å": 0.24, "beyond": 0.14}, "hirshfeld_spins": {"Zn293": 0.35, "N121": 0.06, "H186": 0.06}, "hyperfine_couplings_MHz": [{"atom": "Zn293", "isotope": "Zn-67", "isotropic": 423.7, "principal_values": [410.2, 410.6, 450.2]}, {"atom": "N121", "isotope": "N-14", "isotropic": 40.8, "principal_values": [38.0, 38.2, 46.2]}, {"atom": "Ga150", "isotope": "Ga-69", "isotropic": 38.7, "principal_values": [36.1, 36.3, 43.7]}, {"atom": "N129", "isotope": "N-14", "isotropic": 35.3, "principal_values": [33.2, 33.3, 39.4]}], "localised_orbitals": [{"eV": 3.66, "spin": "up", "filling": 1.0, "share_on_the_near_atoms": 0.73, "largest_shares": {"Zn293": 0.32, "H186": 0.14, "N121": 0.07, "N129": 0.06}}], "included_correction_for_periodic_images_eV": 0.12}, {"charge": "−2", "net_spin_moment_mu_B": 0, "atoms": [{"atom": "Zn293", "bonds_angstrom": {"N129": 2.112, "N121": 2.125, "N122": 2.201}, "bond_angles_degrees": [98.1, 101.0, 110.4], "iao_charge": 1.1}], "new_bonds_angstrom": {"N121–Zn293": 2.13, "N122–Zn293": 2.2, "N129–Zn293": 2.11, "H160–Si201": 1.82}, "largest_move_of_a_host_atom_angstrom": {"within 5 Å": 0.27, "beyond": 0.18}, "localised_orbitals": [{"eV": 4.23, "spin": "both", "filling": 1.0, "share_on_the_near_atoms": 0.67, "largest_shares": {"Zn293": 0.25, "H186": 0.08, "Ga150": 0.07, "N121": 0.06}}], "included_correction_for_periodic_images_eV": 0.43}], "charges_tried_and_not_held_with_the_passivant": {"r²SCAN": {"+2": "a hole lay in the stack's own filled states, wholly or in part", "+1": "a hole lay in the stack's own filled states, wholly or in part", "−2": "an electron lay in the stack's own empty states, wholly or in part"}}, "run_times": ["r²SCAN relaxation in our DFT code, 6 runs (291 to 292 atoms): 58 to 401 s each on 16 vCPUs (AMD EPYC).", "search of the defect's forms with the learned potential PET-MAD, 2 runs (291 atoms): 300 to 403 s each on 16 vCPUs (AMD EPYC).", "r²SCAN single point with a search for lower states in our DFT code, 4 runs (291 to 292 atoms): 137 to 522 s each on 16 vCPUs (AMD EPYC).", "r²SCAN rough single points on the proposed forms in our DFT code, 3 runs (291 atoms): 78 to 181 s each on 16 vCPUs (AMD EPYC, Intel Xeon).", "HSE06 relaxation in our DFT code (292 atoms): 342 s on 16 vCPUs (AMD EPYC).", "HSE06 single point with a search for lower states in our DFT code, 4 runs (291 to 292 atoms): 34 to 43 s each on one H200.", "HSE06 relaxation in our DFT code, 3 runs (291 atoms): 16 to 29 s each on one H200.", "HISS single point with a search for lower states in our DFT code, 4 runs (291 to 292 atoms): 50 to 84 s each on one H200.", "TASK single point with a search for lower states in our DFT code, 4 runs (291 to 292 atoms): 134 to 381 s each on 16 vCPUs (AMD EPYC).", "r²SCAN relaxation in our DFT code, 10 runs (291 atoms): 12 to 31 s each on one H100.", "r²SCAN single point with a search for lower states in our DFT code, 2 runs (291 atoms): 12 to 26 s each on one H100.", "HSE06 relaxation in our DFT code, 3 runs (291 atoms): 19 to 27 s each on one H100.", "HSE06 single point with a search for lower states in our DFT code, 3 runs (291 atoms): 38 to 56 s each on one H100.", "HISS single point with a search for lower states in our DFT code, 3 runs (291 atoms): 55 to 77 s each on one H100.", "TASK single point with a search for lower states in our DFT code, 3 runs (291 atoms): 16 to 34 s each on one H100."]}